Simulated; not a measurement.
{"solid": "Pt2Al", "about": "A crystal that was tested as a rival to conductors in their atomic layer deposition. It may be unstable, or no solid at these temperatures. It was relaxed from 2 structures of databases, of which the lowest goes on, with no shaking. No other forms were searched, so this needn't be the lowest or the usual one.", "method": "Plane-wave PAW DFT, with no Hubbard U or spin–orbit coupling. rev-vdW-DF2 made the structures, and the other functionals are single points on those. Each energy had a search for lower electronic states, and is extrapolated to no smearing. optB88-vdW is close kin to rev-vdW-DF2, so their agreement shows little, and RPBE has no dispersion, which leaves layered and molecular crystals strained or unbound. Every functional's thermal terms come from rev-vdW-DF2's harmonic phonons (by phonopy), at a fixed volume, with no electronic, magnetic or configurational entropy. Melting, sublimation and other changes of phase are ignored.", "lab_check": "Against 26 measured enthalpies of formation of silicides and aluminides, the mean absolute error was 0.032 eV an atom (5.9% of the mean size) in rev-vdW-DF2, 0.046 (8.6%) in r²SCAN+rVV10, 0.049 (9.1%) in optB88-vdW and 0.026 (4.8%) in RPBE. In rev-vdW-DF2, 226 differences between them of over 0.1 eV an atom (0.29 on average) were 15% off, and 100% had the right sign. So rev-vdW-DF2 met our pass mark (0.07 eV an atom and 15%, with differences under 50% off and 85% right in sign). Other solids weren't checked.", "formation_in_eV_an_atom": {"from": "solid Pt and solid Al", "static_energy": {"rev-vdW-DF2": -0.853, "r²SCAN+rVV10": -0.888, "optB88-vdW": -0.868, "RPBE": -0.844}, "agreement_on_that": "The methods agree on the sign, and range over 0.04 eV an atom, or 5% of their mean.", "enthalpy_at_298_K": {"rev-vdW-DF2": -0.852, "r²SCAN+rVV10": -0.886, "optB88-vdW": -0.867, "RPBE": -0.842}, "free_energy_at_200_°C": {"rev-vdW-DF2": -0.847, "r²SCAN+rVV10": -0.881, "optB88-vdW": -0.862, "RPBE": -0.837}, "free_energy_at_300_°C": {"rev-vdW-DF2": -0.846, "r²SCAN+rVV10": -0.88, "optB88-vdW": -0.86, "RPBE": -0.836}, "free_energy_at_400_°C": {"rev-vdW-DF2": -0.844, "r²SCAN+rVV10": -0.879, "optB88-vdW": -0.859, "RPBE": -0.835}}, "in_rev-vdW-DF2": {"space_group": "Pnma (62)", "volume_in_Å³_an_atom": 14.78, "shortest_distances_in_Å": {"Al–Al": 3.346, "Al–Pt": 2.554, "Pt–Pt": 2.798}, "structure": {"cell": {"a_Å": 5.443, "b_Å": 4.095, "c_Å": 7.96, "alpha": 90.0, "beta": 90.0, "gamma": 90.0}, "fractional_positions": "Al 0.3096 0.7500 0.3966; Al 0.6904 0.2500 0.6034; Al 0.8096 0.7500 0.1034; Al 0.1904 0.2500 0.8966; Pt 0.9564 0.7500 0.7908; Pt 0.0436 0.2500 0.2092; Pt 0.4564 0.7500 0.7092; Pt 0.5436 0.2500 0.2908; Pt 0.8400 0.7500 0.4311; Pt 0.1600 0.2500 0.5689; Pt 0.3400 0.7500 0.0689; Pt 0.6600 0.2500 0.9311"}, "other_forms": [{"space_group": "Pmma (51)", "higher_by_eV_an_atom": 0.0}], "phonons": {"atoms_in_the_supercell": 48, "highest_in_cm⁻¹_with_no_LO–TO_splitting": 336, "zero_point_energy_in_eV_an_atom": 0.03, "entropy_at_298_K_in_J/K_a_mole_of_formula_units": 108.8}}, "run_times": ["rev-vdW-DF2 relaxation of a crystal, 2 runs (12 to 24 atoms): 13 to 17 s each on 16 vCPUs (AMD EPYC).", "rev-vdW-DF2 single point, with a search for lower electronic states, 2 runs (12 to 24 atoms): 22 to 42 s each on 16 vCPUs (AMD EPYC).", "r²SCAN+rVV10 single point, with a search for lower electronic states (12 atoms): 34 s on 16 vCPUs (AMD EPYC).", "optB88-vdW single point, with a search for lower electronic states (12 atoms): 32 s on 16 vCPUs (AMD EPYC).", "RPBE single point, with a search for lower electronic states (12 atoms): 21 s on 16 vCPUs (AMD EPYC).", "rev-vdW-DF2 forces for phonopy's finite displacements, in the DFT code (48 atoms): 120 s on 16 vCPUs (AMD EPYC)."]}